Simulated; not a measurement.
{"formula": "C10H12Nd2O14", "space_group": "P-1", "property": "Bader charges", "method": {"name": "r²SCAN+rVV10, with Bader's analysis of the density", "program": "our DFT code", "known_error": "In our tests on ten compounds of lanthanides with 4f in the core, our DFT code's charge on the lanthanide was 0.03 to 0.08 e higher than VASP's, and no other element's differed by more."}, "notes": ["Sites are numbered by element in the order of the structure's list, and are given only where an element's atoms differ by 0.05 e or more.", "A Bader charge is not an oxidation state: in a salt it's usually smaller, and in an alloy it also counts how the atoms share the space.", "Our own script averages the atoms' charges, and gives any maximum of the density on a bond between two like atoms of a non-metal or metalloid to those atoms.", "The remaining notes are on the crystal's structure and ground state.", "Nd is calculated as trivalent, with its 4f electrons held in the core, so their moment and levels are left out. Its PAW file is pslibrary's, regenerated with an added f projector that was set by agreement with VASP.", "The gap in r²SCAN+rVV10 is usually too narrow, but the 4f levels that are left out, above all Pr's and Tb's, can really lie inside a wide gap, and make the real one narrower still."], "structure": {"cell": {"a": 6.852, "b": 7.363, "c": 7.971, "alpha": 102.09, "beta": 104.39, "gamma": 100.54}, "sites": [["Nd", "2i", 0.0382, 0.1006, 0.282], ["H", "2i", 0.2017, 0.4784, 0.0433], ["H", "2i", 0.3302, 0.6504, 0.9571], ["H", "2i", 0.3817, 0.1438, 0.1047], ["H", "2i", 0.4439, 0.6679, 0.3595], ["H", "2i", 0.4501, 0.4671, 0.782], ["H", "2i", 0.5278, 0.2181, 0.302], ["C", "2i", 0.1187, 0.5384, 0.5225], ["C", "2i", 0.152, 0.7535, 0.1219], ["C", "2i", 0.2918, 0.6271, 0.0769], ["C", "2i", 0.3427, 0.1735, 0.7431], ["C", "2i", 0.484, 0.6577, 0.2345], ["O", "2i", 0.0564, 0.8248, 1.0023], ["O", "2i", 0.1308, 0.789, 0.2759], ["O", "2i", 0.1981, 0.6996, 0.6362], ["O", "2i", 0.2062, 0.0999, 0.5904], ["O", "2i", 0.2135, 0.4356, 0.4457], ["O", "2i", 0.3231, 0.1079, 0.8737], ["O", "2i", 0.3816, 0.1627, 0.23]], "relaxed_in": "r²SCAN+rVV10", "starting_structure": "a measured one from the Crystallography Open Database"}, "values": {"mean_charges_e": {"Nd": 2.35, "H": 0.26, "C": 1.02, "O": -1.29}, "charges_of_unlike_sites_e": {"H1": 0.06, "H2": 0.05, "H3": 0.64, "H4": 0.1, "H5": 0.06, "H6": 0.64, "C1": 1.75, "C2": 1.68, "C3": 0.0, "C4": 1.67, "C5": 0.01, "O1": -1.32, "O2": -1.27, "O3": -1.28, "O4": -1.31, "O5": -1.27, "O6": -1.29, "O7": -1.29}, "mean_basin_volumes_Å3": {"Nd": 15.8, "H": 4.4, "C": 6.4, "O": 15.6}}, "ground_state": {"method": "r²SCAN+rVV10", "program": "our DFT code", "energy_above_hull_meV_per_atom": 89, "magnetic_order_without_4f_moments": "none"}, "run_times": {"this_property": ["Our DFT code, r²SCAN+rVV10 single point with Bader charges (38 atoms, 120 k-points): 38 s on 16 vCPUs (AMD EPYC)."]}}